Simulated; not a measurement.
{"formula": "MgIn2S4", "space_group": "Fd-3m", "property": "shifts of the vibrations at Γ with pressure", "method": {"name": "harmonic modes at Γ, from force constants by perturbation theory in r²SCAN, in cells with 2% less and more volume, with the shape and atoms relaxed", "program": "The DFT code, with our own scripts for the modes and their slopes", "known_error": "In our tests on 14 insulators without moments, half of 62 measured slopes, all under 10 cm⁻¹ per GPa, were met within 0.4, and nine in ten within 1.1."}, "notes": ["A Grüneisen parameter is −d ln ν/d ln V, and a slope is that times the frequency over the bulk modulus, both at zero pressure and 0 K.", "In our tests, two codes' Grüneisen parameters differed by up to 0.15 for lines above 170 cm⁻¹, and mostly by up to 0.4 for those from 90 to 150, and none under 90 was compared. For a line near 90 cm⁻¹ that pressure softens fast, they were −5.9 and −4.4.", "Polar modes are taken at their transverse frequencies.", "The remaining notes are on the crystal's structure and ground state.", "The gap in r²SCAN is typically 20 to 30% too narrow, by our tests."], "caution": "The crystal's structure or ground state is in some doubt; see the notes after the results.", "values": {"highest_mode_slope_cm-1_per_GPa": 6.6, "highest_mode_gruneisen_parameter": 1.35, "least_gruneisen_parameter_of_modes_from_50_cm-1": -0.8, "modes": [{"frequency_cm-1": 56, "symmetry": "T2u", "allowed_in": "neither Raman nor infrared", "gruneisen_parameter": -0.8, "slope_cm-1_per_GPa": -0.6, "kinetic_energy_and_motion": "In 87%"}, {"frequency_cm-1": 86, "symmetry": "Eu", "allowed_in": "neither Raman nor infrared", "gruneisen_parameter": 0.7, "slope_cm-1_per_GPa": 0.8, "kinetic_energy_and_motion": "In 94%"}, {"frequency_cm-1": 100, "symmetry": "T1u", "allowed_in": "infrared", "gruneisen_parameter": -0.1, "slope_cm-1_per_GPa": -0.1, "kinetic_energy_and_motion": "In 66%, S 18%, Mg 15%"}, {"frequency_cm-1": 174, "symmetry": "T1g", "allowed_in": "neither Raman nor infrared", "gruneisen_parameter": 1.4, "slope_cm-1_per_GPa": 3.4, "kinetic_energy_and_motion": "S 100%; stretches In–S"}, {"frequency_cm-1": 174, "symmetry": "T2g", "allowed_in": "Raman", "gruneisen_parameter": 0.78, "slope_cm-1_per_GPa": 1.9, "kinetic_energy_and_motion": "S 57%, Mg 43%"}, {"frequency_cm-1": 181, "symmetry": "Eg", "allowed_in": "Raman", "gruneisen_parameter": 1.11, "slope_cm-1_per_GPa": 2.8, "kinetic_energy_and_motion": "S 100%; stretches In–S"}, {"frequency_cm-1": 190, "symmetry": "A2u", "allowed_in": "neither Raman nor infrared", "gruneisen_parameter": 0.83, "slope_cm-1_per_GPa": 2.2, "kinetic_energy_and_motion": "In 97%"}, {"frequency_cm-1": 210, "symmetry": "T1u", "allowed_in": "infrared", "gruneisen_parameter": 1.38, "slope_cm-1_per_GPa": 4.0, "kinetic_energy_and_motion": "S 68%, In 32%; stretches In–S"}, {"frequency_cm-1": 229, "symmetry": "T2u", "allowed_in": "neither Raman nor infrared", "gruneisen_parameter": 1.49, "slope_cm-1_per_GPa": 4.7, "kinetic_energy_and_motion": "S 87%; stretches In–S"}, {"frequency_cm-1": 242, "symmetry": "T1u", "allowed_in": "infrared", "gruneisen_parameter": 0.93, "slope_cm-1_per_GPa": 3.1, "kinetic_energy_and_motion": "Mg 40%, In 40%, S 19%"}, {"frequency_cm-1": 270, "symmetry": "T2g", "allowed_in": "Raman", "gruneisen_parameter": 1.08, "slope_cm-1_per_GPa": 4.0, "kinetic_energy_and_motion": "S 81%, Mg 19%"}, {"frequency_cm-1": 277, "symmetry": "Eu", "allowed_in": "neither Raman nor infrared", "gruneisen_parameter": 1.23, "slope_cm-1_per_GPa": 4.7, "kinetic_energy_and_motion": "S 94%; stretches In–S"}, {"frequency_cm-1": 324, "symmetry": "T1u", "allowed_in": "infrared", "gruneisen_parameter": 2.43, "slope_cm-1_per_GPa": 10.9, "kinetic_energy_and_motion": "S 61%, Mg 38%; stretches Mg–S"}, {"frequency_cm-1": 326, "symmetry": "T2g", "allowed_in": "Raman", "gruneisen_parameter": 2.32, "slope_cm-1_per_GPa": 10.4, "kinetic_energy_and_motion": "S 62%, Mg 38%; stretches Mg–S"}, {"frequency_cm-1": 348, "symmetry": "A2u", "allowed_in": "neither Raman nor infrared", "gruneisen_parameter": 1.43, "slope_cm-1_per_GPa": 6.9, "kinetic_energy_and_motion": "S 97%; stretches In–S"}, {"frequency_cm-1": 354, "symmetry": "A1g", "allowed_in": "Raman", "gruneisen_parameter": 1.35, "slope_cm-1_per_GPa": 6.6, "kinetic_energy_and_motion": "S 100%"}], "bulk_modulus_GPa": 73}, "structure": {"origin_choice": 2, "cell": {"a": 10.8}, "sites": [["Mg", "8a", 0.125, 0.125, 0.125], ["In", "16d", 0.5, 0.5, 0.5], ["S", "32e", 0.257, 0.257, 0.257]], "relaxed_in": "r²SCAN", "starting_structure": "a calculated one from the Materials Project"}, "ground_state": {"method": "r²SCAN", "program": "dft", "energy_above_hull_meV_per_atom": 0, "magnetic_order": "none"}, "notes_on_the_results": {"notes": ["A separate calculation of its harmonic spectrum, by frozen waves, found no imaginary mode at its own wavevectors.", "The remaining notes are on the crystal's structure and ground state.", "Only estimates put some other structures of this formula higher, so one may still be lower. They rest partly on a stored DFT result in the DFT code's r²SCAN+rVV10, shifted by a fit to the scale of the DFT code's r²SCAN, and partly on a structure that a learned potential relaxed, and DFT didn't."]}, "run_times": {"this_property": ["r²SCAN relaxation in a fixed cell, 2 runs (14 atoms, 5×5×5 k-mesh): 6 s (2 steps) and 8 s (3 steps) on 16 vCPUs (AMD EPYC).", "r²SCAN relaxation in a fixed cell (14 atoms, 5×5×5 k-mesh, 3 steps): 15 s on 4 vCPUs (AMD EPYC).", "r²SCAN DFPT Γ-point phonons with their ground state, 3 runs (14 atoms, 4×4×4 k-mesh): 17 to 23 s each on 16 vCPUs (AMD EPYC), summing to 63 s.", "Together these used 22 vCPU-minutes."]}}